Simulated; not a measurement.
{"formula": "KZnScCl6", "space_group": "P-31c", "property": "effective masses", "method": {"name": "r²SCAN+rVV10 without spin–orbit coupling or phonons, as the bare bands' conductivity masses, averaged over each edge's carriers at 300 K", "program": "The DFT code and BoltzTraP2 26.3.1"}, "notes": ["A carrier's mass is the harmonic mean over directions.", "The distance to the next band is the least at one k-point, among the states within 0.1 eV of the edge.", "Spin–orbit coupling splits a degenerate valence top, and can make the holes' density-of-states mass lighter.", "Values are capped at 50 mₑ. A heavier mass is only rough, and the interpolation's noise can make it far too light.", "The remaining notes are on the crystal's structure and ground state.", "The gap of a halide in r²SCAN+rVV10 is typically 25 to 35% too narrow, by our tests."], "caution": "Some of these results are doubtful; see the notes after them.", "structure": {"cell": {"a": 6.413, "c": 13.47}, "sites": [["K", "2b", 0, 0, 0], ["Zn", "2c", "1/3", "2/3", 0.25], ["Sc", "2d", "2/3", "1/3", 0.25], ["Cl", "12i", 0.0037, 0.3728, 0.1448]], "relaxed_in": "r²SCAN+rVV10", "starting_structure": "a calculated one from the Alexandria database"}, "values": {"electron_mass_mₑ": 4.1, "electron_masses_by_direction_mₑ": {"in the ab plane": 2.8, "along c": 41}, "electron_density_of_states_mass_mₑ": 4.0, "effective_density_of_conduction_states_at_300_K_per_cm3": 2e+20, "conduction_bottom_at": "Γ", "distance_to_the_next_conduction_band_eV": 0.0, "hole_mass_mₑ": 6.2, "hole_masses_by_direction_mₑ": {"in the ab plane": 4.2, "along c": "over 50"}, "hole_density_of_states_mass_mₑ": 12, "effective_density_of_valence_states_at_300_K_per_cm3": 1e+21, "valence_top_at": "Γ", "distance_to_the_next_valence_band_eV": 0.0}, "ground_state": {"method": "r²SCAN+rVV10", "program": "dft", "energy_above_hull_meV_per_atom": 15, "magnetic_order": "none"}, "notes_on_the_results": {"notes": ["Holes, whose edge lies at Γ: 4.23 mₑ in the ab plane and 68 along c, with a harmonic mean of 6.16. Their density-of-states mass, with all bands and valleys, is 11.9 mₑ. Two bands meet at the edge, to within 5 meV."], "on_the_method": {"known_error": "We have no test on bands as narrow as its electrons' and holes', whose masses depend strongly on the functional, and whose real carriers often hop as small polarons."}}, "run_times": {"this_property": ["r²SCAN+rVV10 single point with band energies, 5 runs (18 atoms, 32 k-points): from 4 s (bands at 20 k-points) to 51 s (bands at 320 k-points) on 16 vCPUs, summing to 91 s.", "BoltzTraP2, band interpolation and Boltzmann transport (18 atoms, 18 bands, 168 irreducible k-points): 7 s on 4 vCPUs (AMD EPYC).", "Together these used 25 vCPU-minutes."]}}